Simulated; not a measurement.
{"series": "On surfaces of GaF₃, a metal atom takes 1 NMe₂ in exchange for the surface's halide", "what_changes": "the face or the site", "about": "These values are gathered from the members' own records, and the series may have further members that aren't given here. A pair of members is compared in the methods that have both. The methods disagree on it if two put it in opposite orders, each by more than any stated margin, and it's otherwise too close to tell if one is within that margin. Signs are counted likewise. A percentage is null where the mean size is within the margin. Agreement between methods doesn't show that they're right.", "quantities": [{"quantity": "the energy to take up the last ligand from its acid, in eV", "methods_and_checks": ["A model of a step in thermal atomic layer etching. Materials and reagents are varied systematically, so this pair needn't be a known or workable etch. Each value is the energy of its equation's right side less the left, so a large positive one is a very unfavourable step. What isn't in square brackets is a gas. Each gas is the one written molecule, though some would condense or form dimers, as those of Al and Ga do strongly. Plane-wave PAW DFT, with no zero-point terms. Learned potentials proposed the structures, r²SCAN+rVV10 converged them, and any other method is a single point on those. RPBE has no dispersion term, so can put a state that dispersion binds, as it does a large adsorbed molecule, far too high. This sort missed our check against the temperatures at which chlorosilanes and TiCl₄ begin to etch fluoride powders, which tests only an order. Over 17 cases, the energy of an atom's whole removal from one flat face in r²SCAN+rVV10 put 28 of 38 like pairs (74%) in the measured order, where the mark was 75% and chance gives 50%. Those cases rest on seven slabs, and no other ligand or sort of surface was tested. With two or more ligands on the atom, one search alone can miss a far lower form. "], "members": [{"member": "GaF₃(01-12) at its fivefold site", "note": "[surface] + HNMe₂ → [Ga with 1 NMe₂] + HF. NMe₂ is dimethylamide.", "r²SCAN+rVV10": 0.2, "HSE06-D3(BJ)": 0.25, "rev-vdW-DF2": 0.15, "RPBE": 0.94, "ωB97M-V": 0.15}, {"member": "GaF₃(01-12) at its sixfold site", "note": "[surface] + HNMe₂ → [Ga with 1 NMe₂] + HF. NMe₂ is dimethylamide.", "r²SCAN+rVV10": 0.2, "HSE06-D3(BJ)": 0.25, "rev-vdW-DF2": 0.15, "RPBE": 0.93, "ωB97M-V": 0.15}, {"member": "GaF₃(01-12) with one added GaF₃ unit", "note": "[surface] + HNMe₂ → [Ga with 1 NMe₂] + HF. NMe₂ is dimethylamide. By a learned potential, the surface with 1 NMe₂ on its Ga atom and 1 F fewer is metastable by about 1.0 eV.", "r²SCAN+rVV10": -0.37, "HSE06-D3(BJ)": -0.39, "rev-vdW-DF2": -0.44, "RPBE": 0.24, "ωB97M-V": -0.43}], "agreement": {"margin": 0.03, "all methods but RPBE": {"on_each_member's_sign": {"agree": 3, "disagree": 0}, "on_each_pair's_order": {"agree": 2, "disagree": 0, "too_close_to_tell": 1}}, "all methods": {"on_each_member's_sign": {"agree": 2, "disagree": 1}, "on_each_pair's_order": {"agree": 2, "disagree": 0, "too_close_to_tell": 1}}, "HSE06-D3(BJ) against r²SCAN+rVV10": {"on_each_member's_sign": {"agree": 3, "disagree": 0}, "on_each_pair's_order": {"agree": 2, "disagree": 0, "too_close_to_tell": 1}, "mean_difference": 0.0267, "mean_absolute_difference_as_percent_of_the_mean_size": 15.6, "mean_absolute_difference_in_changes_between_members_as_percent_of_their_mean_size": 12.3}, "rev-vdW-DF2 against r²SCAN+rVV10": {"on_each_member's_sign": {"agree": 3, "disagree": 0}, "on_each_pair's_order": {"agree": 2, "disagree": 0, "too_close_to_tell": 1}, "mean_difference": -0.0567, "mean_absolute_difference_as_percent_of_the_mean_size": 22.1, "mean_absolute_difference_in_changes_between_members_as_percent_of_their_mean_size": 3.5}, "ωB97M-V against r²SCAN+rVV10": {"on_each_member's_sign": {"agree": 3, "disagree": 0}, "on_each_pair's_order": {"agree": 2, "disagree": 0, "too_close_to_tell": 1}, "mean_difference": -0.0533, "mean_absolute_difference_as_percent_of_the_mean_size": 20.8, "mean_absolute_difference_in_changes_between_members_as_percent_of_their_mean_size": 1.8}, "RPBE against r²SCAN+rVV10": {"on_each_member's_sign": {"agree": 2, "disagree": 1}, "on_each_pair's_order": {"agree": 2, "disagree": 0, "too_close_to_tell": 1}, "mean_difference": 0.693, "mean_absolute_difference_as_percent_of_the_mean_size": 270.1, "mean_absolute_difference_in_changes_between_members_as_percent_of_their_mean_size": 22.8}}}, {"quantity": "the energy for the atom to leave with its ligands, in eV", "methods_and_checks": ["A model of a step in thermal atomic layer etching. Materials and reagents are varied systematically, so this pair needn't be a known or workable etch. Each value is the energy of its equation's right side less the left, so a large positive one is a very unfavourable step. What isn't in square brackets is a gas. Each gas is the one written molecule, though some would condense or form dimers, as those of Al and Ga do strongly. Plane-wave PAW DFT, with no zero-point terms. Learned potentials proposed the structures, r²SCAN+rVV10 converged them, and any other method is a single point on those. RPBE has no dispersion term, so can put a state that dispersion binds, as it does a large adsorbed molecule, far too high. This sort missed our check against the temperatures at which chlorosilanes and TiCl₄ begin to etch fluoride powders, which tests only an order. Over 17 cases, the energy of an atom's whole removal from one flat face in r²SCAN+rVV10 put 28 of 38 like pairs (74%) in the measured order, where the mark was 75% and chance gives 50%. Those cases rest on seven slabs, and no other ligand or sort of surface was tested. With two or more ligands on the atom, one search alone can miss a far lower form. "], "members": [{"member": "GaF₃(01-12) at its fivefold site", "note": "[Ga with 1 NMe₂] → [vacancy] + GaF₂(NMe₂). In r²SCAN+rVV10 the vacancy can heal by 1.1 eV.", "r²SCAN+rVV10": 4.79, "HSE06-D3(BJ)": 4.18, "rev-vdW-DF2": 3.77, "RPBE": 1.67, "ωB97M-V": 4.61}, {"member": "GaF₃(01-12) at its sixfold site", "note": "[Ga with 1 NMe₂] → [vacancy] + GaF₂(NMe₂). In r²SCAN+rVV10 the vacancy can heal by 1.0 eV.", "r²SCAN+rVV10": 4.7, "HSE06-D3(BJ)": 4.05, "rev-vdW-DF2": 3.66, "RPBE": 1.45, "ωB97M-V": 4.45}, {"member": "GaF₃(01-12) with one added GaF₃ unit", "note": "[Ga with 1 NMe₂] → [vacancy] + GaF₂(NMe₂). By a learned potential, the surface with 1 NMe₂ on its Ga atom and 1 F fewer is metastable by about 1.0 eV.", "r²SCAN+rVV10": 3.6, "HSE06-D3(BJ)": 3.07, "rev-vdW-DF2": 2.79, "RPBE": 1.03, "ωB97M-V": 3.44}], "agreement": {"margin": 0.03, "all methods but RPBE": {"on_each_member's_sign": {"agree": 3, "disagree": 0}, "on_each_pair's_order": {"agree": 3, "disagree": 0}}, "all methods": {"on_each_member's_sign": {"agree": 3, "disagree": 0}, "on_each_pair's_order": {"agree": 3, "disagree": 0}}, "HSE06-D3(BJ) against r²SCAN+rVV10": {"on_each_member's_sign": {"agree": 3, "disagree": 0}, "on_each_pair's_order": {"agree": 3, "disagree": 0}, "mean_difference": -0.597, "mean_absolute_difference_as_percent_of_the_mean_size": 13.7, "mean_absolute_difference_in_changes_between_members_as_percent_of_their_mean_size": 10.1}, "rev-vdW-DF2 against r²SCAN+rVV10": {"on_each_member's_sign": {"agree": 3, "disagree": 0}, "on_each_pair's_order": {"agree": 3, "disagree": 0}, "mean_difference": -0.957, "mean_absolute_difference_as_percent_of_the_mean_size": 21.9, "mean_absolute_difference_in_changes_between_members_as_percent_of_their_mean_size": 19.3}, "ωB97M-V against r²SCAN+rVV10": {"on_each_member's_sign": {"agree": 3, "disagree": 0}, "on_each_pair's_order": {"agree": 3, "disagree": 0}, "mean_difference": -0.197, "mean_absolute_difference_as_percent_of_the_mean_size": 4.5, "mean_absolute_difference_in_changes_between_members_as_percent_of_their_mean_size": 7.6}, "RPBE against r²SCAN+rVV10": {"on_each_member's_sign": {"agree": 3, "disagree": 0}, "on_each_pair's_order": {"agree": 3, "disagree": 0}, "mean_difference": -2.98, "mean_absolute_difference_as_percent_of_the_mean_size": 68.3, "mean_absolute_difference_in_changes_between_members_as_percent_of_their_mean_size": 57.1}}}, {"quantity": "the energy of the whole removal from this site, in eV", "methods_and_checks": ["A model of a step in thermal atomic layer etching. Materials and reagents are varied systematically, so this pair needn't be a known or workable etch. Each value is the energy of its equation's right side less the left, so a large positive one is a very unfavourable step. What isn't in square brackets is a gas. Each gas is the one written molecule, though some would condense or form dimers, as those of Al and Ga do strongly. Plane-wave PAW DFT, with no zero-point terms. Learned potentials proposed the structures, r²SCAN+rVV10 converged them, and any other method is a single point on those. RPBE has no dispersion term, so can put a state that dispersion binds, as it does a large adsorbed molecule, far too high. This sort missed our check against the temperatures at which chlorosilanes and TiCl₄ begin to etch fluoride powders, which tests only an order. Over 17 cases, the energy of an atom's whole removal from one flat face in r²SCAN+rVV10 put 28 of 38 like pairs (74%) in the measured order, where the mark was 75% and chance gives 50%. Those cases rest on seven slabs, and no other ligand or sort of surface was tested. With two or more ligands on the atom, one search alone can miss a far lower form. "], "members": [{"member": "GaF₃(01-12) at its fivefold site", "note": "[surface] + HNMe₂ → [vacancy] + GaF₂(NMe₂) + HF. In r²SCAN+rVV10 the vacancy can heal by 1.1 eV.", "r²SCAN+rVV10": 4.99, "HSE06-D3(BJ)": 4.42, "rev-vdW-DF2": 3.92, "RPBE": 2.6, "ωB97M-V": 4.76}, {"member": "GaF₃(01-12) at its sixfold site", "note": "[surface] + HNMe₂ → [vacancy] + GaF₂(NMe₂) + HF. In r²SCAN+rVV10 the vacancy can heal by 1.0 eV.", "r²SCAN+rVV10": 4.9, "HSE06-D3(BJ)": 4.3, "rev-vdW-DF2": 3.81, "RPBE": 2.38, "ωB97M-V": 4.6}, {"member": "GaF₃(01-12) with one added GaF₃ unit", "note": "[surface] + HNMe₂ → [vacancy] + GaF₂(NMe₂) + HF.", "r²SCAN+rVV10": 3.23, "HSE06-D3(BJ)": 2.68, "rev-vdW-DF2": 2.34, "RPBE": 1.27, "ωB97M-V": 3.01}], "agreement": {"margin": 0.03, "all methods but RPBE": {"on_each_member's_sign": {"agree": 3, "disagree": 0}, "on_each_pair's_order": {"agree": 3, "disagree": 0}}, "all methods": {"on_each_member's_sign": {"agree": 3, "disagree": 0}, "on_each_pair's_order": {"agree": 3, "disagree": 0}}, "HSE06-D3(BJ) against r²SCAN+rVV10": {"on_each_member's_sign": {"agree": 3, "disagree": 0}, "on_each_pair's_order": {"agree": 3, "disagree": 0}, "mean_difference": -0.573, "mean_absolute_difference_as_percent_of_the_mean_size": 13.1, "mean_absolute_difference_in_changes_between_members_as_percent_of_their_mean_size": 2.8}, "rev-vdW-DF2 against r²SCAN+rVV10": {"on_each_member's_sign": {"agree": 3, "disagree": 0}, "on_each_pair's_order": {"agree": 3, "disagree": 0}, "mean_difference": -1.02, "mean_absolute_difference_as_percent_of_the_mean_size": 23.2, "mean_absolute_difference_in_changes_between_members_as_percent_of_their_mean_size": 11.4}, "ωB97M-V against r²SCAN+rVV10": {"on_each_member's_sign": {"agree": 3, "disagree": 0}, "on_each_pair's_order": {"agree": 3, "disagree": 0}, "mean_difference": -0.25, "mean_absolute_difference_as_percent_of_the_mean_size": 5.7, "mean_absolute_difference_in_changes_between_members_as_percent_of_their_mean_size": 4.5}, "RPBE against r²SCAN+rVV10": {"on_each_member's_sign": {"agree": 3, "disagree": 0}, "on_each_pair's_order": {"agree": 3, "disagree": 0}, "mean_difference": -2.29, "mean_absolute_difference_as_percent_of_the_mean_size": 52.4, "mean_absolute_difference_in_changes_between_members_as_percent_of_their_mean_size": 31.8}}}, {"quantity": "the energy to take up the last ligand from another reagent, in eV", "methods_and_checks": ["A model of a step in thermal atomic layer etching. Materials and reagents are varied systematically, so this pair needn't be a known or workable etch. Each value is the energy of its equation's right side less the left, so a large positive one is a very unfavourable step. What isn't in square brackets is a gas. Each gas is the one written molecule, though some would condense or form dimers, as those of Al and Ga do strongly. Plane-wave PAW DFT, with no zero-point terms. Learned potentials proposed the structures, r²SCAN+rVV10 converged them, and any other method is a single point on those. RPBE has no dispersion term, so can put a state that dispersion binds, as it does a large adsorbed molecule, far too high. This sort missed our check against the temperatures at which chlorosilanes and TiCl₄ begin to etch fluoride powders, which tests only an order. Over 17 cases, the energy of an atom's whole removal from one flat face in r²SCAN+rVV10 put 28 of 38 like pairs (74%) in the measured order, where the mark was 75% and chance gives 50%. Those cases rest on seven slabs, and no other ligand or sort of surface was tested. With two or more ligands on the atom, one search alone can miss a far lower form. "], "members": [{"member": "GaF₃(01-12) at its fivefold site", "note": "[surface] + Ga(NMe₂)₃ → [Ga with 1 NMe₂] + GaF(NMe₂)₂.", "r²SCAN+rVV10": -0.54, "HSE06-D3(BJ)": -0.44, "rev-vdW-DF2": -0.54, "RPBE": 0.02, "ωB97M-V": -0.55}, {"member": "GaF₃(01-12) at its sixfold site", "note": "[surface] + Ga(NMe₂)₃ → [Ga with 1 NMe₂] + GaF(NMe₂)₂.", "r²SCAN+rVV10": -0.54, "HSE06-D3(BJ)": -0.44, "rev-vdW-DF2": -0.54, "RPBE": 0.02, "ωB97M-V": -0.55}, {"member": "GaF₃(01-12) with one added GaF₃ unit", "note": "[surface] + Ga(NMe₂)₃ → [Ga with 1 NMe₂] + GaF(NMe₂)₂. By a learned potential, the surface with 1 NMe₂ on its Ga atom and 1 F fewer is metastable by about 1.0 eV.", "r²SCAN+rVV10": -1.1, "HSE06-D3(BJ)": -1.07, "rev-vdW-DF2": -1.14, "RPBE": -0.68, "ωB97M-V": -1.12}], "agreement": {"margin": 0.03, "all methods but RPBE": {"on_each_member's_sign": {"agree": 3, "disagree": 0}, "on_each_pair's_order": {"agree": 2, "disagree": 0, "too_close_to_tell": 1}}, "all methods": {"on_each_member's_sign": {"agree": 1, "disagree": 0, "too_close_to_tell": 2}, "on_each_pair's_order": {"agree": 2, "disagree": 0, "too_close_to_tell": 1}}, "HSE06-D3(BJ) against r²SCAN+rVV10": {"on_each_member's_sign": {"agree": 3, "disagree": 0}, "on_each_pair's_order": {"agree": 2, "disagree": 0, "too_close_to_tell": 1}, "mean_difference": 0.0767, "mean_absolute_difference_as_percent_of_the_mean_size": 10.6, "mean_absolute_difference_in_changes_between_members_as_percent_of_their_mean_size": 12.5}, "rev-vdW-DF2 against r²SCAN+rVV10": {"on_each_member's_sign": {"agree": 3, "disagree": 0}, "on_each_pair's_order": {"agree": 2, "disagree": 0, "too_close_to_tell": 1}, "mean_difference": -0.0133, "mean_absolute_difference_as_percent_of_the_mean_size": 1.8, "mean_absolute_difference_in_changes_between_members_as_percent_of_their_mean_size": 7.1}, "ωB97M-V against r²SCAN+rVV10": {"on_each_member's_sign": {"agree": 3, "disagree": 0}, "on_each_pair's_order": {"agree": 2, "disagree": 0, "too_close_to_tell": 1}, "mean_difference": -0.0133, "mean_absolute_difference_as_percent_of_the_mean_size": 1.8, "mean_absolute_difference_in_changes_between_members_as_percent_of_their_mean_size": 1.8}, "RPBE against r²SCAN+rVV10": {"on_each_member's_sign": {"agree": 1, "disagree": 0, "too_close_to_tell": 2}, "on_each_pair's_order": {"agree": 2, "disagree": 0, "too_close_to_tell": 1}, "mean_difference": 0.513, "mean_absolute_difference_as_percent_of_the_mean_size": 70.6, "mean_absolute_difference_in_changes_between_members_as_percent_of_their_mean_size": 25.0}}}, {"quantity": "the energy of the whole removal from this site by that reagent, in eV", "methods_and_checks": ["A model of a step in thermal atomic layer etching. Materials and reagents are varied systematically, so this pair needn't be a known or workable etch. Each value is the energy of its equation's right side less the left, so a large positive one is a very unfavourable step. What isn't in square brackets is a gas. Each gas is the one written molecule, though some would condense or form dimers, as those of Al and Ga do strongly. Plane-wave PAW DFT, with no zero-point terms. Learned potentials proposed the structures, r²SCAN+rVV10 converged them, and any other method is a single point on those. RPBE has no dispersion term, so can put a state that dispersion binds, as it does a large adsorbed molecule, far too high. This sort missed our check against the temperatures at which chlorosilanes and TiCl₄ begin to etch fluoride powders, which tests only an order. Over 17 cases, the energy of an atom's whole removal from one flat face in r²SCAN+rVV10 put 28 of 38 like pairs (74%) in the measured order, where the mark was 75% and chance gives 50%. Those cases rest on seven slabs, and no other ligand or sort of surface was tested. With two or more ligands on the atom, one search alone can miss a far lower form. "], "members": [{"member": "GaF₃(01-12) at its fivefold site", "note": "[surface] + Ga(NMe₂)₃ → [vacancy] + GaF₂(NMe₂) + GaF(NMe₂)₂. In r²SCAN+rVV10 the vacancy can heal by 1.1 eV.", "r²SCAN+rVV10": 4.26, "HSE06-D3(BJ)": 3.74, "rev-vdW-DF2": 3.23, "RPBE": 1.69, "ωB97M-V": 4.06}, {"member": "GaF₃(01-12) at its sixfold site", "note": "[surface] + Ga(NMe₂)₃ → [vacancy] + GaF₂(NMe₂) + GaF(NMe₂)₂. In r²SCAN+rVV10 the vacancy can heal by 1.0 eV.", "r²SCAN+rVV10": 4.17, "HSE06-D3(BJ)": 3.62, "rev-vdW-DF2": 3.12, "RPBE": 1.47, "ωB97M-V": 3.9}, {"member": "GaF₃(01-12) with one added GaF₃ unit", "note": "[surface] + Ga(NMe₂)₃ → [vacancy] + GaF₂(NMe₂) + GaF(NMe₂)₂.", "r²SCAN+rVV10": 2.5, "HSE06-D3(BJ)": 1.99, "rev-vdW-DF2": 1.65, "RPBE": 0.36, "ωB97M-V": 2.32}], "agreement": {"margin": 0.03, "all methods but RPBE": {"on_each_member's_sign": {"agree": 3, "disagree": 0}, "on_each_pair's_order": {"agree": 3, "disagree": 0}}, "all methods": {"on_each_member's_sign": {"agree": 3, "disagree": 0}, "on_each_pair's_order": {"agree": 3, "disagree": 0}}, "HSE06-D3(BJ) against r²SCAN+rVV10": {"on_each_member's_sign": {"agree": 3, "disagree": 0}, "on_each_pair's_order": {"agree": 3, "disagree": 0}, "mean_difference": -0.527, "mean_absolute_difference_as_percent_of_the_mean_size": 14.5, "mean_absolute_difference_in_changes_between_members_as_percent_of_their_mean_size": 2.3}, "rev-vdW-DF2 against r²SCAN+rVV10": {"on_each_member's_sign": {"agree": 3, "disagree": 0}, "on_each_pair's_order": {"agree": 3, "disagree": 0}, "mean_difference": -0.977, "mean_absolute_difference_as_percent_of_the_mean_size": 26.8, "mean_absolute_difference_in_changes_between_members_as_percent_of_their_mean_size": 11.4}, "ωB97M-V against r²SCAN+rVV10": {"on_each_member's_sign": {"agree": 3, "disagree": 0}, "on_each_pair's_order": {"agree": 3, "disagree": 0}, "mean_difference": -0.217, "mean_absolute_difference_as_percent_of_the_mean_size": 5.9, "mean_absolute_difference_in_changes_between_members_as_percent_of_their_mean_size": 5.1}, "RPBE against r²SCAN+rVV10": {"on_each_member's_sign": {"agree": 3, "disagree": 0}, "on_each_pair's_order": {"agree": 3, "disagree": 0}, "mean_difference": -2.47, "mean_absolute_difference_as_percent_of_the_mean_size": 67.8, "mean_absolute_difference_in_changes_between_members_as_percent_of_their_mean_size": 31.8}}}]}